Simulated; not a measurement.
{"formula": "BaCoRhAs2", "space_group": "I-4m2", "property": "magnetic ground state among collinear orders", "method": {"name": "r²SCAN", "program": "dft", "known_error": "On metals of V to Ni other than oxides and halides in our tests, it told rightly whether a magnet has a net moment or is an antiferromagnet in 82 of 96, made strong magnets' net moments 14% too large on average, and gave moments to 13 of 22 that have no magnetic order. Its competing phases and elements may have used any of our builds. Put on one zero, their energies agreed within 0.13 meV per atom in nine of ten, but about one magnetic run in fifty ended in another state."}, "notes": ["The moments are spins alone, and a site's is that within a sphere whose radius is about 0.4 of its atom's shortest bond.", "r²SCAN puts the magnetic metals Cr, Fe and Co too low in energy beside many of their compounds, so one that has been made can seem unstable, most of all where that element is among its competing phases.", "Plain r²SCAN's moments in the antiferromagnetic metals that we tested were about right where the measured ones are large, but 1 to 2 μB too high where those are about 2 μB or less. Plain r²SCAN also gives moments, small or large, to many metals that have no magnetic order."], "caution": "Some of these results are doubtful; see the notes after them.", "structure": {"cell": {"a": 4.092, "c": 12.52}, "sites": [["Ba", "2a", 0, 0, 0], ["Co", "2c", 0, 0.5, 0.25], ["Rh", "2d", 0, 0.5, 0.75], ["As", "4e", 0, 0, 0.3497]], "relaxed_in": "r²SCAN", "starting_structure": "a calculated one from the Alexandria database"}, "values": {"magnetic_order": "antiferromagnetic", "kind_of_order_is_decided_in_this_method": true, "net_moment_μB_per_formula_unit": 0.0, "site_moments_μB": {"Co": [1.46, -1.46]}, "list_of_orders": [{"order": "the ground state's order (spins opposed in all of the Co–Co pairs at 4.10 Å and half at 6.87 Å)", "energy_meV_per_magnetic_atom": -61}, {"order": "parallel spins", "energy_meV_per_magnetic_atom": 0}, {"order": "spins opposed in none of the Co–Co pairs at 4.10 Å and all at 6.87 Å (1.1 μB on Co)", "energy_meV_per_magnetic_atom": 11.4}, {"order": "spins opposed in half of the Co–Co pairs at 4.10 Å and half at 6.87 Å", "energy_meV_per_magnetic_atom": 75}]}, "ground_state": {"method": "r²SCAN", "program": "dft", "energy_above_hull_meV_per_atom": 4}, "notes_on_the_results": {"notes": ["By their coarse meshes of k-points, the list's energies can be several meV off.", "Spins are opposed in all of the Co–Co pairs at 4.09 Å and in none at 5.79 Å. The spins form alternating (110) layers, 2.9 Å apart.", "This is the lowest state found from five collinear starts. The list's distances and energies, per Co, are from rougher runs with fewer k-points, on the structure relaxed from parallel spins. With the two compared states relaxed and with the full k-points, this state lies 67 meV per Co below parallel spins. The list leaves out the state without moments, which lies at +210."]}}